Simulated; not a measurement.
{"formula": "Y5Rh2Pt2", "space_group": "Cmce", "property": "relaxed structure and formation energy", "method": {"name": "r²SCAN", "program": "our DFT code", "known_error": "On alloys and other crystals with few anions or none in our tests, it missed measured formation enthalpies by 0.05 eV per atom and volumes by 1.5% on average. Its competing phases and elements may have used any of our builds. Put on one zero, their energies agreed within 0.13 meV per atom in nine of ten, but about one magnetic run in fifty ended in another state."}, "notes": ["A learned potential took the relaxation's first steps, and DFT finished it. No distortion of lower symmetry was looked for, except any that an order of spins or orbitals brings, so the crystal may be unstable against one.", "The values with spin–orbit coupling rest on a further run, with no atom moved. All the others leave it out. In our tests on six compounds, our DFT code and VASP differed by 0.01 eV per atom on average in the coupling's effect on the formation energy.", "The hull is built from a list of measured and predicted phases of these elements, in the same method. Most of those were relaxed by a learned potential and then loosely by DFT, which in a few left the potential's cell as it was.", "In our tests the cohesive energies of 22 transition metals missed by 0.4 eV per atom on average, and a compound carries its elements' errors in proportion.", "The states at the Fermi level are averaged over about 0.1 eV.", "A label such as Y1 counts that element's sites, in the structure's order.", "The formation energy is relative to hcp Y (ferromagnetic in r²SCAN, unlike the real metal; the moments lower that metal by about 40 meV per Y atom), fcc Rh and fcc Pt.", "Our list of phases has no other structure of this formula, so none was compared."], "structure": {"cell": {"a": 14.801, "b": 7.409, "c": 7.487}, "sites": [["Y", "4a", 0, 0, 0], ["Y", "16g", 0.1367, 0.1731, 0.3308], ["Rh", "8f", 0, 0.1288, 0.6275], ["Pt", "8d", 0.2027, 0, 0]], "relaxed_in": "r²SCAN", "before_relaxation": {"source": "a calculated one from the Alexandria database", "space_group": "Cmce", "cell": {"a": 14.854, "b": 7.459, "c": 7.525}, "sites": [["Y", "4a", 0, 0, 0], ["Y", "16g", 0.1364, 0.1723, 0.3316], ["Rh", "8f", 0, 0.1305, 0.6289], ["Pt", "8d", 0.2028, 0, 0]]}}, "values": {"formation_energy_eV_per_atom": -0.996, "energy_above_hull_meV_per_atom": 29, "cohesive_energy_eV_per_atom": 5.76, "band_gap_eV": 0.0, "states_at_fermi_level_per_eV_per_atom": 0.51, "unenhanced_sommerfeld_coefficient_mJ_per_K2_per_mol_of_atoms": 1.21, "density_g_per_cm3": 8.42, "volume_Å3_per_atom": 22.81, "magnetic_order": "none", "formation_energy_with_spin_orbit_eV_per_atom": -0.98, "band_gap_with_spin_orbit_eV": 0.0, "states_at_fermi_level_with_spin_orbit_per_eV_per_atom": 0.51, "dimensions_of_bonding": 3, "is_polar": false, "nearest_neighbours_Å": {"Rh–Rh": 2.7, "Y–Pt": 2.9, "Y–Rh": 2.91}, "neighbours": {"Y1": "4 Rh (2 at 2.91 and 2 at 2.95 Å), 2 Pt at 3.00 Å and 8 Y (4 at 3.40 and 4 at 3.45 Å)", "Y2": "3 Pt (1 at 2.90, 1 at 2.96 and 1 at 2.98 Å), 3 Rh (1 at 2.93, 1 at 3.02 and 1 at 3.03 Å) and 4 Y at 3.40 to 3.61 Å", "Rh": "1 Rh at 2.70 Å and 8 Y at 2.91 to 3.03 Å", "Pt": "7 Y at 2.90 to 3.00 Å"}, "shortest_distances_of_other_pairs_Å": {"Pt–Pt": 3.96}, "lowest_mixture_of_other_formulas": [{"formula": "YPt", "space_group": "Pnma", "share_of_atoms": 0.444, "formation_energy_eV_per_atom": -1.351, "structure_is_from": "the Materials Project"}, {"formula": "Y5Rh3", "space_group": "P4/ncc", "share_of_atoms": 0.444, "formation_energy_eV_per_atom": -0.737, "structure_is_by_analogy": true}, {"formula": "YRh", "space_group": "Pm-3m", "share_of_atoms": 0.111, "formation_energy_eV_per_atom": -0.874, "structure_is_from": "the Materials Project"}], "energy_above_that_mixture_meV_per_atom": 29}, "notes_on_the_results": {"notes": ["No lower state came from starting with parallel or opposed spins."]}, "run_times": {"relaxation_and_ground_state": ["The learned potential PET-MAD, first guess at the structure, which DFT may not use (18 atoms): 14 s on 4 vCPUs (AMD EPYC).", "Our DFT code, r²SCAN single point, 2 runs (18 atoms): 31 s (3×3×3 k-mesh, spin-polarised) and 31 s (90 k-points, light settings) on 4 vCPUs (Intel Xeon).", "Our DFT code, r²SCAN single point, 10 runs (18 atoms): from 9 s to 43 s (both of those: 90 k-points, spin-polarised, light settings) on 16 vCPUs, summing to 3.1 min.", "Our DFT code, r²SCAN relaxation (18 atoms, 90 k-points, 5 steps): 23 s on 16 vCPUs (Intel Xeon).", "Our DFT code, r²SCAN single point with band energies (18 atoms, 144 k-points, bands at 122 k-points): 19 s on 16 vCPUs (AMD EPYC).", "Our DFT code, r²SCAN single point with density of states (18 atoms, 48 k-points, 384-point k-mesh for the density of states): 22 s on 16 vCPUs (Intel Xeon).", "Our DFT code, r²SCAN+SOC single point with density of states (18 atoms, 48 k-points, 384-point k-mesh for the density of states): 45 s on 16 vCPUs (AMD EPYC).", "Together these used 83 vCPU-minutes."]}}